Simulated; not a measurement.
{"film": "NiSi", "face": "NiSi(010)", "precursor": "NiCp(NO)", "co_reactants": ["SiH4"], "abbreviations": {"CpH": "cyclopentadiene, C5H6", "Cp": "cyclopentadienyl, C5H5"}, "about": "A calculated cycle of thermal atomic layer deposition (ALD), in growth on one face of the film itself, so it says nothing of nucleation on another material. Its values are calculated, and use a measurement only where they say so. The precursor and the process may never have been tried, and volatility wasn't calculated. * marks an adsorbed species, (g) a gas and (s) a solid. Formulas show which atoms are joined, and no multiple bonds.", "caveat": "In rev-vdW-DF2's tests of this slab with Cl, CO and an adatom, a finer k-mesh than the energies' moved an energy of adsorption by up to 0.01 eV (0.9%), a wider cell (where the site was the same) by 0.05 eV (3.9%), and more held layers by 0.03 eV (2.3%), where the percentages are of those energies' mean size. Large adsorbates in the wide cell also shift the top atoms sideways, by up to 0.5 Å, which those tests don't cover. ", "series": ["Thermal ALD on NiSi(010) with SiH4, in which the metal's precursor changes", "Thermal ALD on NiSi(010) from NiCp(NO), in which the co-reactant changes", "Thermal ALD from NiCp(NO) and SiH4, in which the film or its face changes"], "conditions": "NiCp(NO) at 10 Pa for 2 s, then SiH4 at 100 Pa for 10 s, each followed by 5 s in vacuum.", "method": {"slab": "The slab was cut from the crystal at rev-vdW-DF2's lattice (a = 5.156, b = 3.364, c = 5.600 Å), and is 6.7 Å thick, with its lowest 40% of atoms held and Ni and Si outermost. In rev-vdW-DF2 its surface energy is 16% above that of the lowest face that was tried, (111), at chemical potentials midway between those of the film's equilibria with its two neighbouring solids.", "dft": "Plane-wave PAW DFT in our DFT code. Each adsorbed fragment and each step was calculated alone on a slab about 11 to 14 Å wide. Learned potentials proposed poses and paths, and rev-vdW-DF2 gave the structures and the adsorbates' harmonic vibrations. r²SCAN+rVV10, optB88-vdW and RPBE are single points on those. optB88-vdW is close kin to rev-vdW-DF2, so their agreement shows little. RPBE has no dispersion, and can leave a molecule unbound on those structures, which acts as a false barrier to its landing, so its kinetics means little for bulky precursors.", "network": "The steps were listed by rule: the loss of each ligand, the scissions of small fragments, chosen transfers of H and of ligands, and the ways to volatile products. A step outside that list may be faster. A metal complex or silane that any of our cycles doses is taken only in the pose in which it lands, even where a step makes it on the face. Some have a form that is lower by 0.2 to about 2 eV, so such a step can be far too slow. A larger ligand breaks down only by the one or two routes that a rough search with the learned potential PET-MAD found easiest, and takes H in one order. That choice matters: for one Ru precursor, adding other cycles' carbon fragments cut the growth 7 to 600 times, and the precursor's own deposition thousands of times.", "rates": "Harmonic transition-state theory, on the adsorbates' own modes less a saddle's lowest, with those under 50 cm⁻¹ raised to that, and ideal gases with their full entropy. There's no tunnelling, and equivalent paths count once. Diffusion and a molecule's landing in its adsorbed state are assumed to have no barrier. An atom joins or leaves a solid, with no barrier, as a bare adatom. On a flat face a lone one usually lies well above the solid, so the last ligand may leave more easily at a real step or island. A metal atom can also do so with one of the face's O, as at a kink, and in a further run with one halogen. Either can give etching, which may or may not be real. Where DFT's layers of a compound film's own elements, or of Al or Zn, gather into islands, atoms also pass straight between those and the solids, which can speed etching as well as growth, though a step's values are a lone adatom's. Other atoms first have to leave theirs.", "simulation": "Our own mean-field rate equations, with 15 sites a nm² and nothing fitted to measurements, ran from the clean face for up to 100 cycles. Residues can go on building up for thousands, so even a growth that isn't marked as still changing may later fall, or stop. By-products never return, one with a metal, Si or B but no C or H leaves no faster than its vapour pressure in that functional allows (where it isn't also a reactant, and the calculated solids and 100 Pa of O2 can make it up; RPBE's is often many powers of ten above the others', and can give false etching), and the face keeps its structure. In a cycle, residues stay on top and block the face, and a solid that their chemical potentials favour is only noted. The precursor was also run by itself, on the steps that all its cycles on this face share, and once more with its metal's carbides, nitrides, oxides and phosphides free to grow and one atomic layer of the film within reach. Any carbon of its own can also become graphite, with no barrier, in a third such run, and in no other. In those three its own O, and its N except on a nitride, are crowded as its other fragments are. No other solid has a surface of its own, so the model can miss the growth of an oxide that ends a real window. The cycles ended sooner only where they repeated exactly, or were very slow to integrate. Any others are marked as still changing if their deposit varied by over 5% plus 0.005 atoms a nm² in the last 30, unless they swing. A swing's mean can depend on the time steps. The metal and each calculated compound of the film's two elements can grow, with no barrier to nucleation or to mixing, though a bare metal atom reaches a compound only through its pure solid, and one atomic layer of the earlier film can react in each cycle, or in the whole of a reactant's run by itself. Many windows rest on that depth. Si or B that nothing takes up stays adsorbed, so its dose limits itself by assumption. Bare foreign adatoms that are under 1e-20 a site name no solid, unless the face also holds islands of them, or bare carbon chains.", "crowding": "A fragment's binding weakens as in DFT's layers of it, or of one with the same two or more atoms other than H, and steeply beyond the densest, which a small cell can make too sharp for a large ligand. Any other, and NH3, is raised by the layer's spreading pressure times its van der Waals footprint, and if it's volatile by at most its binding. Any attraction in DFT's layers is left out, unless single atoms gather into islands. A gas with a calculated vapour pressure counts as volatile above 1e-4 Pa, a sharp switch that can itself start or stop the growth. Only this cycle's own layers lend their curves, so another cycle on this face may crowd the same fragment differently. A molecule that may lie on top of the layer takes almost no room, so one that evaporates slowly can pile up past a layer. A metal complex's saddle is raised as its reactants are, and any other by the mean of its two sides. There are no hydrogen bonds between unlike species, so NH3 and H2O are hindered too much. In 5678 of our rev-vdW-DF2 calculations of a fragment or a saddle in a layer of another, made after this rule was chosen, the mean rise was 0.52 eV, and 0.80 eV by this rule, whose mean error was 0.50 eV (77% of the rises' mean size). 40% of those layers were of O, CO, Cl or F, and 75% on pure metals. A full layer can jam, since a step's products need their whole size in it, which can give a false lack of growth. Growth can be very sensitive to those sizes: making one residue 7% smaller cut one cycle's a hundredfold, and giving fragments that differ only in H their own sizes, in place of one, moved some onsets by over 200 K, in several functionals alike. The model also assumes that H crowds only H, that bare metal atoms crowd only each other, that a co-reactant's own O, N, halogen, Si, B, Al or Zn species crowd only each other (but for O beside a halide or oxide precursor), and that all the rest crowd each other. In DFT's layers those groups do crowd each other. The assumption stands in for a real layer's defects and for reactions on top of it, so the groups' amounts can add up to more than a real face holds. One further run has a single group. Where a layer was calculated in two cells, and its lone fragment binds more strongly in the wider one than in the narrower, that gain is left out, as is any smaller repulsion."}, "checks_against_measurements": ["This model missed our pass mark against published processes (70% of each outcome right, and temperatures within 50 K, better than guessing their median and 75% in order). So did an earlier version, whose cases guided its changes. It ran at its own doses, on flat faces, and is fitted to no case, but wasn't built blind to any. Growth counted, self-limited or not, at any temperature that the paper tried, unless one foreign solid stayed favoured. The figures are rev-vdW-DF2's. Its new cases are too few for a pass. Of 6 processes that grew the metal, it grew it in 3, but all of those are just old cases with one more dose. In 6 that grew an oxide or a nitride, it grew no metal, but nothing else either. For 7 precursors, its temperatures of decomposition were a mean 219 K from the published ones (42% of the absolute temperature; +162 K with its sign), or 120 K (23%; +40 K) if their carbon can become graphite, against 85 K for guessing their median. Many of the published ones are only upper bounds, and one is disputed. On the old cases, which are no test of the changes, it grew the metal in 19 of the 24 that did (RPBE in 4, and rev-vdW-DF2 in 2 if every adsorbate crowds every other), and wrongly in 3 of the 11 that didn't. It was off by 78 K (16%; +58 K) in 18 lowest reported temperatures of growth, against 47 K for guessing, and by 267 K (50%; +255 K) in 8 of decomposition, or 126 K (24%; +37 K) with graphite, against 86 K. Temperatures outside 50 to 650 °C count as those ends, and without graphite 9 of the 15 precursors didn't decompose below 650 °C. Most of the processes that grew the metal burn the ligands of Ru, Rh or Ir, and none confirms the model's growth from a chloride, or of a silicide or an aluminide.", "The model also missed our pass mark on published processes for Co, Cu, Ni, Pt, W and four nitrides, with no silicide or aluminide among them. They were listed beforehand, but the model was then changed after runs on closely related cycles, and a few weren't calculated. In rev-vdW-DF2 it grew the metal in 13 of 15 that did (7 if every adsorbate crowds every other, and 4 in RPBE), though two of those were only a Cu precursor's own decomposition. The count stayed at 13 until more of nitrogen's steps were added, which made it 14, but that came after these results had been seen, so the gain is no test. It grew the metal in just 2 of 12 more that had been set aside as poorer tests. It grew a conducting nitride in 2 of 10 that did, and only from 450 °C. Of 28 that gave an oxide, another nitride or nothing, it wrongly grew the conductor in 11 (4 with that crowding), and nothing in 14. With O₂ or O₃ as the only co-reactant, all 12 processes of Co, Cu, Ni and W really gave oxides, but it gave the metal in 7. It was off by a mean 122 K (23% of the absolute temperature; +89 K with its sign) in 11 lowest reported temperatures of growth, most of all on the nitrides, against 79 K for guessing their median. In 11 temperatures of decomposition, many only bounds and none on Cu or Ni, it was off by 264 K (51%; +264 K), or 135 K (26%; +84 K) with graphite, against 66 K. Those figures count as 650 °C the 2 that didn't grow below that, and the 7 that didn't decompose (1 with graphite).", "Against the tabulated enthalpies of 26 whole reactions of 12 precursors (halides, carbonyls and RuO₄), for each molecule of precursor, the mean absolute error was 1.57 eV (47% of the mean size) in rev-vdW-DF2, 1.59 (47%) in r²SCAN+rVV10, 1.94 (57%) in optB88-vdW and 1.76 (52%) in RPBE. Every one was too far uphill in every method, so the methods' spread doesn't show this error. VASP repeated three of them in all but RPBE, and was a further 0.05 to 0.36 eV uphill (2% to 13% of the error). In rev-vdW-DF2, 93 differences between them of over 0.3 eV (5.1 on average) were 15% off, and 95% had the right sign. So rev-vdW-DF2 missed our pass mark (0.5 eV and 15%). For 3 that burn two precursors' ligands, the mean absolute error was 5.53 eV (8.9% of the mean size) in rev-vdW-DF2, 4.46 (7.1%) in r²SCAN+rVV10, 5.67 (9.1%) in optB88-vdW and 4.88 (7.8%) in RPBE. So rev-vdW-DF2 missed our pass mark (the same).", "Against 15 barriers of small molecules on Ru, Rh, Ir and NiAl, derived from measurements (three are those of functionals that match molecular beams, one of them RPBE), the mean absolute error was 0.41 eV (46% of the mean size) in rev-vdW-DF2, 0.50 (55%) in r²SCAN+rVV10, 0.35 (39%) in optB88-vdW and 0.16 (18%) in RPBE. On average rev-vdW-DF2 put the 7 from the gas 0.56 eV (77%) too low, the 5 splittings on the surface 0.29 eV (31%) too low and the 3 recombinations 0.28 eV (22%) too high. In rev-vdW-DF2, 29 differences between them of over 0.2 eV (0.87 on average) were 58% off, and 86% had the right sign. So rev-vdW-DF2 missed our pass mark (0.2 eV and 25%, with differences under 50% off and 85% right in sign). RPBE met it. Trends between faces are barely tested. No measured case had a halogen, a precursor or a large ligand, or was on Mo or a silicide.", "Against 9 binding energies of H, O and small molecules on Ru, Rh and Ir, derived from measurements, the mean absolute error was 0.33 eV (29% of the mean size) in rev-vdW-DF2, 0.49 (43%) in r²SCAN+rVV10, 0.33 (29%) in optB88-vdW and 0.29 (25%) in RPBE. In rev-vdW-DF2, all of them were too strong. RPBE's error is mostly that of NH₃ and two alkanes, which it binds too weakly or not at all. In rev-vdW-DF2, 7 differences between them of over 0.2 eV (0.61 on average) were 25% off, and 100% had the right sign. So rev-vdW-DF2 missed our pass mark (0.2 eV and 25%, with differences under 50% off and 85% right in sign). Trends between faces are barely tested. No measured case had a halogen, a precursor or a large ligand, or was on Mo or a compound."], "this_network": {"fragments": 82, "steps": {"with a saddle": 110, "with no saddle on their lowest proposed path": 2, "with an estimated top": 1}, "layers": 22}, "how_steps_are_given": "Each functional's list is the reaction energy and the barrier (electronic, in eV), and log10 of the rate constant per second at 200, 300 and 400 °C. All are for the bare face, and count from reactants that lie apart, so crowding changes them. A rate is the constant times each reactant's coverage, and a landing's is for one site at its dose's pressure. The bonds and the prefactor are rev-vdW-DF2's, and the prefactor goes with the electronic barrier at 300 °C. The lists of fastest steps rank only scissions, chosen transfers and desorption, and not additions or most other reverse steps, which may be faster.", "cycle": {"simulation": "rev-vdW-DF2's at 400 °C", "outcome": "no growth of NiSi, with solid Si3N4 favoured", "route": "A closed route for one unit of film, which doesn't run at any useful rate. It's pieced together from the commonest steps in any of that simulation's cycles, with a preference for taking up a co-reactant and for ordinary by-products.", "net": {"reaction": "NiCp(NO)(g) + SiH4(g) → NiSi(s) + 4/5 CpH(g) + CO(g) + 3/5 H2(g) + NH3(g)", "electronic energy, and free energy at 200, 300 and 400 °C with each gas at 1 bar, in eV": {"rev-vdW-DF2": [-2.85, -3.68, -3.87, -4.07], "r²SCAN+rVV10": [-3.06, -3.89, -4.08, -4.28], "optB88-vdW": [-2.75, -3.58, -3.78, -3.97], "RPBE": [-2.61, -3.44, -3.64, -3.84]}, "agreement": "The functionals agree on the sign at 300 °C, where they differ by up to 0.44 eV, or 11% of its mean size.", "by_other_methods": {"about": "Enthalpy at 298 K, partly from measurement. The gases and the solid's free atoms are in each method, in Gaussians, with rev-vdW-DF2's vibrations. The atoms condense by their elements' measured enthalpies of sublimation (CRC Handbook, 2000), and a compound forms from its elements in rev-vdW-DF2. It has no spin–orbit coupling, whose lowering of a heavy atom would put deposition further downhill. No rate or simulation uses it. Against the tabulated enthalpies of 12 reductions of gaseous halides and oxides by H₂, the mean absolute error was 0.46 eV (20% of the mean size) in ωB97M-V, 0.55 (23%) in ωB97M(2) and 0.35 (15%) in CCSD(T). So ωB97M-V missed our pass mark (0.5 eV and 15%). On the 26 reactions by which the slabs' methods were checked, the mean absolute error was 0.72 eV (21% of the mean size) in ωB97M-V, 0.85 (25%) in ωB97M(2) and 0.32 (9.4%) in CCSD(T). On the 3 that burn ligands, the mean absolute error was 1.68 eV (2.7% of the mean size) in ωB97M-V, 1.68 (2.7%) in ωB97M(2) and 0.32 (2.1%) in CCSD(T) (on the 1 that gave a value). No scored case had Rh or Ir. The double hybrid ωB97M(2) can break down on Ni and Co complexes: it gives 4.0 eV for Ni(CO)4 → Ni + 4 CO, over twice CCSD(T)'s 1.9. No scored case had Co.", "enthalpy_at_25_°C_eV": {"CCSD(T)": -3.35, "ωB97M-V": -4.63, "ωB97M(2)": -2.79}}}, "doses": [{"dose": "NiCp(NO)", "sum": "NiCp(NO)(g) + 7/5 Si* → NiSi(s) + 2/5 CpH(g) + 2/5 cyclo[CH(Si)CHCHCHCH]* + 1/5 CHCHCHC* + 1/5 CO(g) + N* + 4/5 O*", "steps": [{"step": "NiCp(NO)(g) → NiCp(NO)*", "rev-vdW-DF2": [-2.83, 0.0, 3.8, 3.8, 3.7], "r²SCAN+rVV10": [-3.32, 0.0, 3.8, 3.8, 3.7], "optB88-vdW": [-2.93, 0.0, 3.8, 3.8, 3.7], "RPBE": [-1.33, 0.0, 3.8, 3.8, 3.7]}, {"step": "NiCp(NO)* → Ni(Cp)* + NO*", "rev-vdW-DF2": [-0.76, 0.29, 9.9, 10.5, 10.8], "r²SCAN+rVV10": [-0.9, 0.28, 10.0, 10.5, 10.8], "optB88-vdW": [-0.61, 0.28, 10.0, 10.5, 10.9], "RPBE": [-0.42, 0.3, 9.8, 10.4, 10.7], "bonds_at_the_saddle": "Ni–N 2.35 Å", "log10_prefactor": 13.0}, {"step": "Ni(Cp)* → Ni* + (Cp)*", "rev-vdW-DF2": [-0.24, 0.73, 5.4, 6.7, 7.6], "r²SCAN+rVV10": [-0.34, 0.82, 4.5, 5.9, 6.9], "optB88-vdW": [-0.26, 0.71, 5.7, 6.9, 7.8], "RPBE": [-0.2, 0.81, 4.6, 6.0, 7.0], "bonds_at_the_saddle": "Ni–C 2.64 Å", "log10_prefactor": 13.1}, {"step": "(Cp)* → cyclo[CCHCHCHCH]* + H*", "times": "1/5", "rev-vdW-DF2": [0.31, 1.56, -0.6, 2.1, 3.9], "r²SCAN+rVV10": [0.28, 1.74, -2.5, 0.5, 2.6], "optB88-vdW": [0.25, 1.51, 0.0, 2.5, 4.3], "RPBE": [0.3, 1.42, 0.9, 3.3, 5.0], "bonds_at_the_saddle": "C–H 1.56 Å", "log10_prefactor": 15.8}, {"step": "(Cp)* + Si* → cyclo[CH(Si)CHCHCHCH]*", "times": "2/5", "rev-vdW-DF2": [0.33, 0.81, 5.3, 6.8, 7.8], "r²SCAN+rVV10": [0.38, 0.97, 3.5, 5.3, 6.6], "optB88-vdW": [0.29, 0.75, 5.9, 7.3, 8.3], "RPBE": [0.43, 0.81, 5.2, 6.7, 7.8], "bonds_at_the_saddle": "Si–C 2.58 Å", "log10_prefactor": 13.9}, {"step": "cyclo[CCHCHCHCH]* → CHCHCHCHC*", "times": "1/5", "rev-vdW-DF2": [-0.34, 1.4, -2.0, 0.5, 2.2], "r²SCAN+rVV10": [-0.38, 1.45, -2.6, 0.0, 1.8], "optB88-vdW": [-0.38, 1.49, -3.0, -0.3, 1.5], "RPBE": [-0.17, 1.58, -3.9, -1.1, 0.9], "bonds_at_the_saddle": "C–C 2.04 Å", "log10_prefactor": 12.8}, {"step": "CHCHCHCHC* → CCHCHCHC* + H*", "times": "1/5", "rev-vdW-DF2": [0.81, 1.36, 0.9, 3.2, 4.8], "r²SCAN+rVV10": [0.78, 1.44, 0.1, 2.5, 4.2], "optB88-vdW": [0.83, 1.38, 0.6, 2.9, 4.6], "RPBE": [0.84, 1.23, 2.2, 4.3, 5.7], "bonds_at_the_saddle": "C–H 1.80 Å", "log10_prefactor": 15.1}, {"step": "(Cp)* + H* → CpH*", "times": "2/5", "rev-vdW-DF2": [-0.05, 0.89, 4.3, 6.0, 7.1], "r²SCAN+rVV10": [0.06, 1.03, 2.9, 4.8, 6.1], "optB88-vdW": [-0.06, 0.88, 4.4, 6.0, 7.2], "RPBE": [-0.05, 0.88, 4.5, 6.1, 7.2], "bonds_at_the_saddle": "C–H 1.70 Å", "log10_prefactor": 13.8}, {"step": "CpH* → CpH(g)", "times": "2/5", "rev-vdW-DF2": [2.32, 2.32, -5.2, -1.1, 1.8], "r²SCAN+rVV10": [2.72, 2.72, -9.6, -4.6, -1.2], "optB88-vdW": [2.23, 2.23, -4.3, -0.3, 2.5], "RPBE": [1.05, 1.05, 8.3, 10.1, 11.4], "log10_prefactor": 19.3}, {"step": "CCHCHCHC* → CHCHCHC* + C*", "times": "1/5", "rev-vdW-DF2": [-0.26, 1.56, -2.7, 0.1, 2.1], "r²SCAN+rVV10": [-0.48, 1.54, -2.4, 0.4, 2.3], "optB88-vdW": [-0.27, 1.53, -2.4, 0.4, 2.4], "RPBE": [-0.2, 1.52, -2.2, 0.5, 2.5], "bonds_at_the_saddle": "C–C 2.21 Å", "log10_prefactor": 13.9}, {"step": "NO* → N* + O*", "rev-vdW-DF2": [-3.03, 0.23, 11.2, 11.6, 11.9], "r²SCAN+rVV10": [-3.25, 0.24, 11.1, 11.5, 11.8], "optB88-vdW": [-3.1, 0.21, 11.4, 11.7, 12.0], "RPBE": [-2.95, 0.21, 11.4, 11.8, 12.0], "bonds_at_the_saddle": "N–O 1.83 Å", "log10_prefactor": 13.6}, {"step": "C* + O* → CO*", "times": "1/5", "rev-vdW-DF2": [0.96, 2.12, -9.1, -5.2, -2.5], "r²SCAN+rVV10": [1.22, 2.3, -11.0, -6.8, -3.8], "optB88-vdW": [1.0, 2.17, -9.7, -5.7, -2.8], "RPBE": [0.62, 2.07, -8.6, -4.8, -2.1], "bonds_at_the_saddle": "C–O 2.09 Å", "log10_prefactor": 13.5}, {"step": "CO* → CO(g)", "times": "1/5", "rev-vdW-DF2": [1.24, 1.24, 3.1, 5.3, 6.7], "r²SCAN+rVV10": [1.35, 1.35, 1.9, 4.3, 5.9], "optB88-vdW": [1.2, 1.2, 3.5, 5.5, 7.0], "RPBE": [0.86, 0.86, 7.1, 8.5, 9.5], "log10_prefactor": 16.1}, {"step": "Ni* → Ni(s)", "reaction_energy_eV": {"rev-vdW-DF2": 0.43, "r²SCAN+rVV10": 0.46, "optB88-vdW": 0.39, "RPBE": 0.47}}, {"step": "Ni(s) + Si* → NiSi(s)", "reaction_energy_eV": {"rev-vdW-DF2": -0.71, "r²SCAN+rVV10": -0.65, "optB88-vdW": -0.7, "RPBE": -0.67}}]}, {"dose": "SiH4", "sum": "2/5 cyclo[CH(Si)CHCHCHCH]* + 1/5 CHCHCHC* + SiH4(g) + N* + 4/5 O* → 2/5 CpH(g) + 4/5 CO(g) + 3/5 H2(g) + NH3(g) + 7/5 Si*", "steps": [{"step": "cyclo[CH(Si)CHCHCHCH]* → (Cp)* + Si*", "times": "2/5", "rev-vdW-DF2": [-0.33, 0.47, 8.8, 9.7, 10.3], "r²SCAN+rVV10": [-0.38, 0.6, 7.5, 8.6, 9.4], "optB88-vdW": [-0.29, 0.46, 9.0, 9.9, 10.4], "RPBE": [-0.43, 0.39, 9.8, 10.5, 11.0], "bonds_at_the_saddle": "Si–C 2.58 Å", "log10_prefactor": 13.9}, {"step": "CHCHCHC* → CHCHC* + CH*", "times": "1/5", "rev-vdW-DF2": [0.11, 1.78, -5.1, -1.9, 0.4], "r²SCAN+rVV10": [-0.04, 1.88, -6.1, -2.7, -0.4], "optB88-vdW": [0.13, 1.82, -5.5, -2.3, 0.0], "RPBE": [0.14, 1.83, -5.6, -2.3, 0.0], "bonds_at_the_saddle": "C–C 2.30 Å", "log10_prefactor": 13.8}, {"step": "CHCHC* → C2H2* + C*", "times": "1/5", "rev-vdW-DF2": [0.48, 1.31, -0.5, 1.9, 3.5], "r²SCAN+rVV10": [0.36, 1.36, -1.0, 1.4, 3.2], "optB88-vdW": [0.47, 1.33, -0.8, 1.7, 3.4], "RPBE": [0.46, 1.32, -0.6, 1.8, 3.5], "bonds_at_the_saddle": "C–C 2.22 Å", "log10_prefactor": 13.4}, {"step": "SiH4(g) → SiH4*", "rev-vdW-DF2": [-0.81, 0.0, 5.2, 5.1, 5.1], "r²SCAN+rVV10": [-0.99, 0.0, 5.2, 5.1, 5.1], "optB88-vdW": [-0.69, 0.0, 5.2, 5.1, 5.1], "RPBE": [-0.23, 0.0, 4.2, 3.9, 3.8]}, {"step": "C2H2* → CHC* + H*", "times": "1/5", "rev-vdW-DF2": [0.63, 1.46, -0.6, 1.9, 3.6], "r²SCAN+rVV10": [0.63, 1.56, -1.6, 1.0, 2.8], "optB88-vdW": [0.65, 1.54, -1.5, 1.1, 2.9], "RPBE": [0.74, 1.54, -1.5, 1.1, 3.0], "bonds_at_the_saddle": "C–H 1.59 Å", "log10_prefactor": 14.7}, {"step": "CHC* → CH* + C*", "times": "1/5", "rev-vdW-DF2": [-0.16, 0.83, 4.4, 5.9, 7.0], "r²SCAN+rVV10": [-0.34, 0.82, 4.6, 6.1, 7.1], "optB88-vdW": [-0.18, 0.85, 4.2, 5.7, 6.8], "RPBE": [-0.11, 0.88, 3.8, 5.4, 6.6], "bonds_at_the_saddle": "C–C 2.25 Å", "log10_prefactor": 13.2}, {"step": "SiH4* → SiH3* + H*", "rev-vdW-DF2": [-0.53, 0.13, 12.1, 12.3, 12.4], "r²SCAN+rVV10": [-0.65, 0.18, 11.6, 11.9, 12.1], "optB88-vdW": [-0.56, 0.14, 12.0, 12.2, 12.4], "RPBE": [-0.51, 0.16, 11.8, 12.0, 12.2], "bonds_at_the_saddle": "Si–H 2.22 Å", "log10_prefactor": 13.5}, {"step": "SiH3* → SiH2* + H*", "rev-vdW-DF2": [-0.71, 8.7, 9.4, 9.8], "r²SCAN+rVV10": [-0.95, 0.38, 9.1, 9.7, 10.1], "optB88-vdW": [-0.67, 0.48, 8.0, 8.8, 9.3], "RPBE": [-0.66, 0.47, 8.0, 8.8, 9.4], "bonds_at_the_saddle": "Si–H 2.10 Å", "log10_prefactor": 13.0}, {"step": "SiH2* → SiH* + H*", "rev-vdW-DF2": [-0.16, 0.15, 11.5, 11.7, 11.9], "r²SCAN+rVV10": [-0.13, 0.18, 11.1, 11.4, 11.6], "optB88-vdW": [-0.15, 0.17, 11.3, 11.5, 11.7], "RPBE": [-0.17, 0.16, 11.4, 11.6, 11.8], "bonds_at_the_saddle": "Si–H 1.89 Å", "log10_prefactor": 13.0}, {"step": "SiH* → Si* + H*", "rev-vdW-DF2": [-0.1, 0.12, 11.7, 11.8, 12.0], "r²SCAN+rVV10": [-0.2, 0.1, 11.9, 12.0, 12.1], "optB88-vdW": [-0.05, 0.16, 11.3, 11.5, 11.7], "RPBE": [-0.04, 0.22, 10.6, 10.9, 11.2], "bonds_at_the_saddle": "Si–H 1.96 Å", "log10_prefactor": 12.9}, {"step": "CH* → C* + H*", "times": "2/5", "rev-vdW-DF2": [0.46, 0.96, 3.9, 5.5, 6.7], "r²SCAN+rVV10": [0.38, 1.01, 3.4, 5.1, 6.3], "optB88-vdW": [0.47, 1.04, 3.1, 4.9, 6.1], "RPBE": [0.55, 1.08, 2.7, 4.5, 5.8], "bonds_at_the_saddle": "C–H 1.78 Å", "log10_prefactor": 14.0}, {"step": "(Cp)* + H* → CpH*", "times": "2/5", "values": "as above"}, {"step": "CpH* → CpH(g)", "times": "2/5", "values": "as above"}, {"step": "C* + O* → CO*", "times": "4/5", "values": "as above"}, {"step": "CO* → CO(g)", "times": "4/5", "values": "as above"}, {"step": "2 H* → H2*", "times": "3/5", "rev-vdW-DF2": [0.8, 1.15, 1.7, 3.8, 5.2], "r²SCAN+rVV10": [1.01, 1.35, -0.4, 2.0, 3.7], "optB88-vdW": [0.84, 1.24, 0.8, 3.0, 4.6], "RPBE": [0.77, 1.17, 1.5, 3.6, 5.1], "bonds_at_the_saddle": "H–H 1.38 Å", "log10_prefactor": 13.9}, {"step": "H2* → H2(g)", "times": "3/5", "rev-vdW-DF2": [0.1, 0.1, 13.0, 13.1, 13.1], "r²SCAN+rVV10": [0.2, 0.2, 13.0, 13.1, 13.1], "optB88-vdW": [0.05, 0.05, 13.0, 13.1, 13.1], "RPBE": [-0.11, 0.0, 13.0, 13.1, 13.1], "log10_prefactor": 13.9}, {"step": "H* + N* → NH*", "rev-vdW-DF2": [-0.16, 1.19, 0.9, 3.1, 4.6], "r²SCAN+rVV10": [-0.1, 1.38, -1.1, 1.4, 3.2], "optB88-vdW": [-0.13, 1.26, 0.2, 2.5, 4.1], "RPBE": [-0.25, 1.2, 0.8, 3.0, 4.5], "bonds_at_the_saddle": "N–H 1.53 Å", "log10_prefactor": 13.6}, {"step": "NH* + H* → NH2*", "rev-vdW-DF2": [0.29, 1.36, -0.4, 2.0, 3.7], "r²SCAN+rVV10": [1.58, -2.8, 0.0, 2.0], "optB88-vdW": [0.33, 1.42, -1.1, 1.4, 3.2], "RPBE": [0.21, 1.35, -0.4, 2.0, 3.7], "bonds_at_the_saddle": "N–H 1.54 Å", "log10_prefactor": 13.9}, {"step": "NH2* + H* → NH3*", "rev-vdW-DF2": [0.31, 0.93, 3.9, 5.5, 6.7], "r²SCAN+rVV10": [0.4, 1.02, 2.9, 4.7, 6.0], "optB88-vdW": [0.36, 0.97, 3.4, 5.2, 6.4], "RPBE": [0.22, 0.87, 4.5, 6.1, 7.1], "bonds_at_the_saddle": "N–H 1.46 Å", "log10_prefactor": 13.7}, {"step": "NH3* → NH3(g)", "rev-vdW-DF2": [1.11, 1.11, 5.1, 7.0, 8.2], "r²SCAN+rVV10": [1.31, 1.31, 3.0, 5.2, 6.8], "optB88-vdW": [1.07, 1.07, 5.5, 7.3, 8.5], "RPBE": [0.6, 0.6, 10.5, 11.4, 12.1], "log10_prefactor": 16.7}]}]}, "competing_reactions": {"fastest_steps_of_each_reactant_and_ligand": {"NiCp(NO)*": [{"step": "NiCp(NO)* → Ni(Cp)* + NO*", "values": "as above"}, {"step": "NiCp(NO)* → Ni(NO)* + (Cp)*", "note": "Its lowest proposed path only rose, with no saddle, so the barrier is a lower bound for that path.", "rev-vdW-DF2": [-0.49, 0.84, 4.6, 6.1, 7.1], "r²SCAN+rVV10": [-0.68, 0.97, 3.1, 4.9, 6.1], "optB88-vdW": [-0.34, 0.82, 4.8, 6.2, 7.3], "RPBE": [-0.19, 0.96, 3.3, 5.0, 6.2], "log10_prefactor": 13.4}, {"step": "NiCp(NO)* → Ni(cyclo[CCHCHCHCH])(NO)* + H*", "rev-vdW-DF2": [-0.12, 1.38, -0.3, 1.9, 3.5], "r²SCAN+rVV10": [-0.29, 1.4, -0.6, 1.7, 3.3], "optB88-vdW": [-0.07, 1.45, -1.1, 1.3, 3.0], "RPBE": [0.33, 1.6, -2.7, -0.1, 1.8], "bonds_at_the_saddle": "C–H 1.52 Å", "log10_prefactor": 14.1}, {"step": "NiCp(NO)* → NiCp(NO)(g)", "rev-vdW-DF2": [2.83, 2.83, -12.3, -7.1, -3.5], "r²SCAN+rVV10": [3.32, 3.32, -17.5, -11.4, -7.2], "optB88-vdW": [2.93, 2.93, -13.3, -8.0, -4.3], "RPBE": [1.33, 1.33, 3.8, 6.1, 7.8], "log10_prefactor": 17.8}], "SiH4*": [{"step": "SiH4* → SiH3* + H*", "values": "as above"}, {"step": "SiH4* → SiH4(g)", "rev-vdW-DF2": [0.81, 0.81, 7.8, 9.2, 10.1], "r²SCAN+rVV10": [0.99, 0.99, 5.8, 7.6, 8.8], "optB88-vdW": [0.69, 0.69, 9.0, 10.2, 11.0], "RPBE": [0.23, 0.23, 13.0, 13.1, 13.1], "log10_prefactor": 16.2}], "(Cp)*": [{"step": "(Cp)* → CHCHCHCHCH*", "rev-vdW-DF2": [0.39, 1.22, 0.6, 2.7, 4.3], "r²SCAN+rVV10": [0.46, 1.29, -0.2, 2.1, 3.8], "optB88-vdW": [0.3, 1.26, 0.2, 2.4, 4.0], "RPBE": [0.48, 1.32, -0.5, 1.9, 3.6], "bonds_at_the_saddle": "C–C 2.10 Å", "log10_prefactor": 13.5}, {"step": "(Cp)* → cyclo[CCHCHCHCH]* + H*", "values": "as above"}], "NO*": [{"step": "NO* → N* + O*", "values": "as above"}, {"step": "NO* → NO(g)", "rev-vdW-DF2": [2.61, 2.61, -10.2, -5.4, -2.1], "r²SCAN+rVV10": [2.76, 2.76, -11.7, -6.7, -3.2], "optB88-vdW": [2.64, 2.64, -10.5, -5.7, -2.3], "RPBE": [1.82, 1.82, -1.7, 1.6, 3.8], "log10_prefactor": 17.5}]}, "the_precursor_alone": {"about": "One dose and purge of the precursor on the clean face at 400 °C, in rev-vdW-DF2's simulation.", "gases_given_off_less_taken_up_per_nm2": {"NiCp(NO)(g)": -3.7, "CpH(g)": 0.57, "C2H2(g)": 0.13, "CH2CHCCH(g)": 0.064, "H2(g)": 0.014, "CO(g)": 0.0072}, "left_on_each_nm2": {"N*": 3.7, "O*": 3.7, "cyclo[CH(Si)CHCHCHCH]*": 2.6, "Ni*": 1.5, "CHCHCHC*": 0.44, "C2*": 0.05}, "one_of_its_routes": "2 NiSi(s) + NiCp(NO)(g) → Ni2Si(s) + Ni* + cyclo[CH(Si)CHCHCHCH]* + N* + O*", "steps": [{"step": "NiCp(NO)(g) → NiCp(NO)*", "values": "as above"}, {"step": "NiCp(NO)* → Ni(Cp)* + NO*", "values": "as above"}, {"step": "Ni(Cp)* → Ni* + (Cp)*", "values": "as above"}, {"step": "NO* → N* + O*", "values": "as above"}, {"step": "2 NiSi(s) → Ni2Si(s) + Si*", "reaction_energy_eV": {"rev-vdW-DF2": 0.1, "r²SCAN+rVV10": 0.01, "optB88-vdW": 0.14, "RPBE": 0.05}}, {"step": "(Cp)* + Si* → cyclo[CH(Si)CHCHCHCH]*", "values": "as above"}]}, "by_thermodynamics": {"about": "Each reactant's most favourable overall reaction by itself or with the film, whatever its rate, among the calculated solids and this network's gases, by rev-vdW-DF2's free energy at 300 °C.", "NiCp(NO)": {"reaction": "27/2 NiSi(s) + NiCp(NO)(g) → 29/4 Ni2Si(s) + 1/4 Si3N4(s) + 1/2 SiO2(s) + 5 SiC(s) + 5/2 H2(g)", "electronic energy, and free energy at 200, 300 and 400 °C with each gas at 1 bar, in eV": {"rev-vdW-DF2": [-8.32, -9.11, -9.18, -9.25], "r²SCAN+rVV10": [-9.8, -10.59, -10.66, -10.72], "optB88-vdW": [-8.98, -9.77, -9.84, -9.9], "RPBE": [-5.87, -6.66, -6.74, -6.8]}, "agreement": "The functionals agree on the sign at 300 °C, where they differ by up to 3.92 eV, or 43% of its mean size."}, "SiH4": {"reaction": "NiSi(s) + SiH4(g) → NiSi2(s) + 2 H2(g)", "electronic energy, and free energy at 200, 300 and 400 °C with each gas at 1 bar, in eV": {"rev-vdW-DF2": [-0.23, -0.75, -0.85, -0.95], "r²SCAN+rVV10": [-0.29, -0.81, -0.91, -1.01], "optB88-vdW": [-0.08, -0.61, -0.7, -0.8], "RPBE": [-0.02, -0.54, -0.64, -0.74]}, "agreement": "The functionals agree on the sign at 300 °C, where they differ by up to 0.27 eV, or 35% of its mean size."}}, "decomposition_in_the_gas": {"method": "Single points in Gaussian bases in our DFT code, on PBE0-D3(BJ) structures, for the single steps that a search with the learned potential OrbMol-v2 found likeliest. Saddles have transition-state theory's rates, and bonds that break without one a ceiling, from rejoining at every collision. The rates are for 10 Pa of the vapour in 100 Pa of N2, and are forward ones alone, so less is lost where the products rejoin. Surfaces, chains and routes of several steps aren't counted, and can be far faster. Against 5 measured rates of silanes' and aluminium alkyls' eliminations at high pressure, the rates were off by a mean factor of 18.1 in ωB97M-V, 19.8 in PBE0-D3(BJ) and 86.0 in r²SCAN-D4. As free-energy barriers, in ωB97M-V, 8 differences between them of over 0.2 eV (0.68 on average) were 29% off, and 100% had the right sign. So ωB97M-V missed our pass mark (tenfold, with differences under 50% off and 85% right in sign). No transition metal's rate was checked, nor the slowing at low pressure. These rates aren't in the simulation.", "NiCp(NO)": {"fastest_at_400_°C": "NiCp(NO) → NiCp + NO", "doubts": ["Some of these results are doubtful; see the notes after them."], "log10 of a ceiling on the calculated channels' forward rate per second at 200, 300 and 400 °C": {"ωB97M-V": [-5.5, -1.3, 1.3], "PBE0-D3(BJ)": [-10.2, -5.0, -1.4], "r²SCAN-D4": [-22.2, -14.8, -9.7], "ωB97M(2)": [-17.9, -11.3, -6.7], "CCSD(T)": [-17.3, -10.8, -6.3]}, "notes_on_the_results": {"doubts": ["ωB97M-V's energy of NiCp(NO) → NiCp + NO is 108 kJ/mol below CCSD(T)'s 351 (both electronic), so the main value is unsure."]}}, "SiH4": {"fastest_at_400_°C": "SiH4 → SiH2 + H2", "doubts": ["This molecule is one of the check's. At 837 °C and high pressure, ωB97M-V's rate for single molecules is 7.4 times too slow."], "log10 of the calculated channels' forward rate per second at 200, 300 and 400 °C": {"ωB97M-V": [-13.9, -9.4, -6.3], "PBE0-D3(BJ)": [-14.8, -10.2, -6.9], "r²SCAN-D4": [-15.2, -10.5, -7.2], "ωB97M(2)": [-14.9, -10.2, -7.0], "CCSD(T)": [-14.4, -9.8, -6.7]}}}}, "simulated_growth": {"about": "Simulated every 25 °C. Growth is the metal's atoms a nm² in the last cycle, and counts from 0.15. It's unlimited, as in chemical vapour deposition, if it's over 30 or if a dose of the precursor by itself still deposits over a quarter as much after 200 to 1,900 s of it, on the shared steps, which lack any traps or routes that this cycle's add. That deposit may then still be changing, by tenfold or more. What one reactant deposits otherwise is named at about that share, and etching is a net loss of the metal. Such rates assume an endless supply of gas. Self-limited growth needn't be saturated, since the cycle may clear the residues that stop a reactant by itself. A window is where growth is self-limited, the metal's share of the deposit is within 9 at.% of the film's, the precursor doesn't go on depositing with its residues, and no foreign solid is named. One is named only if it's favoured at the end of every dose (in unlimited growth, of the precursor's), among the elements and the incomplete set of compounds, nearly all binary, that were calculated. The face also has to hold over one atom a nm² of each of its foreign elements, even if only in whole ligands, so a solid may be favoured within a window too. Of several, the one that gains most for each of its atoms is named, though another may be more stable. All four functionals put every checked deposition from a halide, a carbonyl or RuO4 too far uphill, by about half of its enthalpy's mean size, so a lack of growth, or etching, may be false even where they agree.", "doubt": "Any metal from the precursor by itself grows at this compound face's rates, though it would soon cover the face, so such growth may be false. The precursor's carbon has no sink in the model's main runs, so any that stays shuts the face, and limits the growth by assumption. A lack of deposition by the precursor alone, or a window's upper end, is therefore no sign that it's stable. In the other limit, if its carbon can also become graphite with no barrier, which may be too easy, the precursor alone still stops up to 650 °C in rev-vdW-DF2. Other residues, or fragments that don't reach bare C, can still shut the face, so that is no sign of stability either.", "rev-vdW-DF2": {"outcomes": {"50 to 525 °C": "no growth of NiSi, with solid Si3N4 favoured", "550 to 650 °C": "unlimited growth, off the film's composition, with solid Si3N4 favoured"}, "°C": [100, 150, 200, 250, 300, 350, 400], "Ni in a cycle": [0, 0, 0, 0, 0, 0, 0], "Si in a cycle": [0, 0, 0, 0, 0, 0, 0], "Ni from the precursor alone, with no sink for its carbon": [0, 0, 0, 0, 0, 0, 0], "Ni from the precursor alone, if its residues can form solids, and its carbon graphite, with no barrier": [0, 0, 0, 0, 0, 0, 0], "C left in broken ligands by its first dose": [13, 13, 15, 16, 15, 15, 15], "at_400_°C_where_the_cycles_give_no_growth": {"left_on_each_nm2": {"Si*": 16, "N*": 4.2, "O*": 4.0}, "most_limiting_step": "The face is still slowly filling with N, of which the doses remove less than they bring."}}, "r²SCAN+rVV10": {"outcomes": {"50 to 575 °C": "no growth of NiSi, with solid Si3N4 favoured", "600 to 650 °C": "unlimited growth, off the film's composition, with solid Si3N4 favoured"}, "°C": [100, 150, 200, 250, 300, 350, 400], "Ni in a cycle": [0, 0, 0, 0, 0, 0, 0], "Si in a cycle": [0, 0, 0, 0, 0.0055, 0.0052, 0.0056], "Ni from the precursor alone, with no sink for its carbon": [0, 0, 0, 0, 0, 0, 0], "Ni from the precursor alone, if its residues can form solids, and its carbon graphite, with no barrier": [0, 0, 0, 0, 0, 0, 0], "C left in broken ligands by its first dose": [13, 13, 13, 15, 15, 15, 15], "at_400_°C_where_the_cycles_give_no_growth": {"left_on_each_nm2": {"Si*": 16, "N*": 4.3, "O*": 4.3, "CHCHCHC*": 0.35}, "most_limiting_step": "The face is still slowly filling with C, N and O, of which the doses remove less than they bring."}}, "optB88-vdW": {"outcomes": {"50 to 525 °C": "no growth of NiSi, with solid Si3N4 favoured", "550 to 650 °C": "unlimited growth, off the film's composition, with solid Si3N4 favoured"}, "°C": [100, 150, 200, 250, 300, 350, 400], "Ni in a cycle": [0, 0, 0, 0, 0, 0, 0], "Si in a cycle": [0, 0, 0, 0, 0, 0, 0], "Ni from the precursor alone, with no sink for its carbon": [0, 0, 0, 0, 0, 0, 0], "Ni from the precursor alone, if its residues can form solids, and its carbon graphite, with no barrier": [0, 0, 0, 0, 0, 0, 0], "C left in broken ligands by its first dose": [13, 14, 16, 16, 15, 15, 15], "at_400_°C_where_the_cycles_give_no_growth": {"left_on_each_nm2": {"Si*": 16, "N*": 4.1, "O*": 4.1, "CHCHCHC*": 0.084}, "most_limiting_step": "The face is still slowly filling with N, of which the doses remove less than they bring."}}, "RPBE": {"outcomes": {"50 to 550 °C": "no growth of NiSi, with solid Si3N4 favoured", "575 to 650 °C": "unlimited growth, off the film's composition, with solid Si3N4 favoured"}, "°C": [100, 150, 200, 250, 300, 350, 400], "Ni in a cycle": [0, 0, 0, 0, 0, 0, 0], "Si in a cycle": [0, 0, 0, 0, 0, 0, 0], "Ni from the precursor alone, with no sink for its carbon": [0, 0, 0, 0, 0, 0, 0.021], "Ni from the precursor alone, if its residues can form solids, and its carbon graphite, with no barrier": [0, 0, 0, 0, 0, 0, 0.022], "still_changing_in_the_last_cycle": "50 °C", "C left in broken ligands by its first dose": [13, 15, 15, 15, 15, 11, 8.1], "at_400_°C_where_the_cycles_give_no_growth": {"left_on_each_nm2": {"Si*": 16, "O*": 4.3, "N*": 4.1}, "most_limiting_step": "The face is still slowly filling with N, of which the doses remove less than they bring."}}, "rev-vdW-DF2, if every adsorbate crowds every other": {"50 to 200 °C": "no growth of NiSi, with solid Si3N4 favoured", "225 to 650 °C": "no growth of NiSi, with solid SiO2 favoured"}}, "one_simulated_cycle": {"about": "Cycle 100 of rev-vdW-DF2's simulation at 400 °C, on each nm². Only the largest amounts are given.", "doses": [{"dose": "NiCp(NO)", "gases_given_off_less_taken_up": {}, "left_after_its_purge": {"Si*": 16, "N*": 4.2, "O*": 4.0}, "change_in_solids": {}}, {"dose": "SiH4", "gases_given_off_less_taken_up": {}, "left_after_its_purge": {"Si*": 16, "N*": 4.2, "O*": 4.0}, "change_in_solids": {}}]}, "simulated_window_up_to_400_°C": {"rev-vdW-DF2": "none", "r²SCAN+rVV10": "none", "optB88-vdW": "none", "RPBE": "none", "agreement": "No functional has one.", "rev-vdW-DF2, if every adsorbate crowds every other": "none"}}